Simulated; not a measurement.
{"formula": "La2Rh5GaB2", "space_group": "P4/mbm", "property": "orbital make-up of the electronic states", "method": {"name": "r²SCAN, with Löwdin's projections of the states", "program": "our DFT code", "known_error": "In our tests on 61 crystals, our DFT code and VASP agreed within 0.05 eV on a centre and 1 point on a share nine times in ten, but another choice of orbitals often changes a share by 10 to 60% of itself, and typically moves a centre by 0.1 eV, or by 0.3 for an early metal's d and 0.7 for a metal's p."}, "notes": ["Our DFT code projects the states on free atoms' orbitals, made orthogonal by Löwdin's method, and our own script averages over energy, so counts and shares are approximate.", "A shell's centre is the mean energy of the middle 80% of its filled states, over all its element's atoms, and its marks are the means around their 10% and 90% points. Its count includes its share of the bonds, so a formally empty shell has one too.", "Energies are from the Fermi level, and states are counted down to −12 eV, or −17 for La 5d, Ga 4s, Ga 4p and B 2p. A shell may have gaps between its marks, so its centre is a mean and needn't be a level. Weight in a distant band can pull a mark far out, and the centre too.", "Densities of states are of both spins, and are converged to about 5%, except beside narrow peaks and in dips. Those at the Fermi level are averaged over about 0.1 eV, so beside a steep edge they take in its tail.", "The rest of the states lies in shells that aren't named, such as most elements' outer s, or in no orbital, as between the atoms. Most metals' empty p shells aren't projected on, so their neighbours' counts and shares take in part of that weight.", "The d shell of La is wide enough to take in part of the neighbours' states, so its weight in the filled states and at the Fermi level can be too high.", "The f shell of La is empty in the free atom, so its count is mixed in from other states, and its weight in the filled states and at the Fermi level depends much on the projection."], "structure": {"cell": {"a": 9.701, "c": 3.233}, "sites": [["La", "4g", 0.1776, 0.6776, 0], ["Rh", "2c", 0, 0.5, 0.5], ["Rh", "8j", 0.0693, 0.2246, 0.5], ["Ga", "2a", 0, 0, 0], ["B", "4g", 0.3799, 0.8799, 0]], "relaxed_in": "r²SCAN", "starting_structure": "a calculated one from the Alexandria database"}, "values": {"filled_shells": {"La 5d": {"electrons_per_atom": 2.2, "centre_eV": -3.52, "lower_mark_eV": -7.1, "upper_mark_eV": -1.1}, "La 4f": {"electrons_per_atom": 0.3, "centre_eV": -2.5, "lower_mark_eV": -4.5, "upper_mark_eV": -1.0}, "Rh 4d": {"electrons_per_atom": 8.2, "centre_eV": -2.84, "lower_mark_eV": -5.0, "upper_mark_eV": -1.3}, "Ga 4s": {"electrons_per_atom": 1.1, "centre_eV": -6.78, "lower_mark_eV": -7.8, "upper_mark_eV": -3.9}, "Ga 4p": {"electrons_per_atom": 2.2, "centre_eV": -2.8, "lower_mark_eV": -5.9, "upper_mark_eV": -0.6}, "B 2p": {"electrons_per_atom": 2.3, "centre_eV": -4.01, "lower_mark_eV": -6.6, "upper_mark_eV": -1.2}}, "states_at_the_fermi_level_per_eV_per_atom": 0.35, "mean_states_per_eV_per_atom_in_ranges_from_the_fermi_level": {"−1.5 to 0 eV": 0.48, "−0.3 to 0 eV": 0.39, "0 to 0.3 eV": 0.33, "0 to 1.5 eV": 0.4}, "shares_at_the_fermi_level_percent": {"Rh 4d": 55, "B 2p": 10, "La 5d": 10, "Ga 4p": 10, "La 4f": 1, "Ga 4s": 1, "the rest": 11}, "states_at_the_fermi_level_per_eV_per_atom_of_its_element": {"La 5d": 0.18, "La 4f": 0.025, "Rh 4d": 0.39, "Ga 4s": 0.043, "Ga 4p": 0.36, "B 2p": 0.18}}, "ground_state": {"method": "r²SCAN", "program": "our DFT code", "energy_above_hull_meV_per_atom": 101, "magnetic_order": "none"}, "notes_on_the_results": {"notes": ["Within 1.5 eV of the Fermi level the density of states, per eV and atom and averaged over about 0.1 eV, is highest (0.95) at the lower end of that range. Within 1.5 eV of the Fermi level it is lowest (0.27) at +0.45 eV."]}, "run_times": {"this_property": ["Our DFT code, r²SCAN single point with density of states (20 atoms, 176 k-points, 980-point k-mesh for the density of states): 1.9 min on 16 vCPUs (Intel Xeon)."]}}